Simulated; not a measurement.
{"formula": "Ba3Ga3N5", "space_group": "P-1", "property": "Bader charges", "method": {"name": "r²SCAN, with Bader's analysis of the density", "program": "our DFT code", "known_error": "In our tests on over 100 crystals, our DFT code's and VASP's mean charges of an element differed by 0.01 e in the median, and by about 0.3 e at most, in perchlorates, where our DFT code's match a calculation with all the electrons."}, "notes": ["Sites are numbered by element in the order of the structure's list, and are given only where an element's atoms differ by 0.05 e or more.", "A Bader charge is not an oxidation state: in a salt it's usually smaller, and in an alloy it also counts how the atoms share the space.", "Our own script averages the atoms' charges, and gives any maximum of the density on a bond between two like atoms of a non-metal or metalloid to those atoms.", "The remaining notes are on the crystal's structure and ground state.", "The gap in r²SCAN is typically 20 to 30% too narrow, by our tests."], "values": {"mean_charges_e": {"Ba": 1.39, "Ga": 1.48, "N": -1.73}, "charges_of_unlike_sites_e": {"N1": -1.71, "N2": -1.73, "N3": -1.76, "N4": -1.74, "N5": -1.7}, "mean_basin_volumes_Å3": {"Ba": 24.5, "Ga": 10.2, "N": 16.5}}, "structure": {"cell": {"a": 6.045, "b": 7.589, "c": 8.92, "alpha": 108.66, "beta": 101.88, "gamma": 95.68}, "sites": [["Ba", "2i", 0.1565, 0.1618, 0.211], ["Ba", "2i", 0.1702, 0.3592, 0.8756], ["Ba", "2i", 0.3155, 0.9182, 0.6095], ["Ga", "2i", 0.207, 0.466, 0.5742], ["Ga", "2i", 0.3887, 0.6137, 0.287], ["Ga", "2i", 0.4122, 0.8184, 0.9765], ["N", "2i", 0.123, 0.5503, 0.3868], ["N", "2i", 0.2755, 0.722, 0.1225], ["N", "2i", 0.2763, 0.0221, 0.9175], ["N", "2i", 0.3325, 0.2331, 0.5395], ["N", "2i", 0.4443, 0.611, 0.7782]], "relaxed_in": "r²SCAN", "starting_structure": "a guess, made by putting other elements into another crystal's structure, and relaxing or resizing it with learned potentials"}, "ground_state": {"method": "r²SCAN", "program": "our DFT code", "energy_above_hull_meV_per_atom": 26, "magnetic_order": "none"}, "notes_on_the_results": {"notes": ["The remaining notes are on the crystal's structure and ground state.", "Another structure of this formula, a measured one (COD 4001634) in space group C2/c, lies 18 meV per atom below the crystal."]}, "run_times": {"this_property": ["Our DFT code, r²SCAN single point with Bader charges (22 atoms, 120 k-points): 21 s on 16 vCPUs (AMD EPYC)."]}}